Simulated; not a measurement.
{"formula": "Sc2S3", "space_group": "Fddd", "property": "point defect", "of": {"defect": "O on S's site", "site": ["S", "16e", 0.3654, 0.125, 0.125]}, "method": {"name": "HSE06 supercell at one k-point, with the atoms held where r²SCAN left them after a search in PBEsol, and corrected for its size", "program": "VASP 6.6.1, with our DFT code for the band gap and the permittivities, and pydefect 0.10.1 for the correction", "known_error": "This sort of defect wasn't checked systematically, but donors' levels deeper than 0.1 eV were 0.3 eV from measured ones on average, and anion vacancies' 0.5 eV."}, "notes": ["VASP then ran HSE06 on one of the defect's structures and on the perfect cell, with the atoms held. Those are the states that were stable in r²SCAN or might become so, and the hybrid hasn't tested any other charge. The valence-band top is the perfect cell's highest level, moved by r²SCAN's step from its k-point to the true top, and the gap of 2.0 eV is HSE06's by our DFT code.", "An electron that might trap itself beside it wasn't sought. Only the nearest neighbours are listed, so longer bonds may be left out.", "The remaining notes are on the crystal's structure and ground state.", "The gap in r²SCAN is typically 20 to 30% too narrow, by our tests."], "structure": {"origin_choice": 2, "cell": {"a": 7.414, "b": 10.418, "c": 22.121}, "sites": [["Sc", "16g", 0.125, 0.125, 0.0414], ["Sc", "16g", 0.125, 0.125, 0.3775], ["S", "16e", 0.3654, 0.125, 0.125], ["S", "32h", 0.1166, 0.3702, 0.2056]], "relaxed_in": "r²SCAN", "starting_structure": "a calculated one from the Materials Project"}, "values": {"host_band_gap_eV": 1.99, "stable_charges": [0], "transition_levels": []}, "ground_state": {"method": "r²SCAN", "program": "our DFT code", "energy_above_hull_meV_per_atom": 0, "magnetic_order": "none"}, "notes_on_the_results": {"notes": ["Charges from +2 to −2 were calculated, in a supercell of 60 atoms whose images lie 10.4 Å apart. There, at one mean-value k-point, away from Γ, VASP relaxed 16 defect structures with PBEsol, and then, with r²SCAN, the best at each charge that the defect held. A relaxation stops, often at its first step in the second functional, once it is predicted to gain under 4 meV more in the first or 8 meV in the second, and that gain is counted. One that runs out of steps may have up to 50 meV left. The size correction (after Kumagai and Oba) uses a static permittivity of 19 to 20 by axis. Of two sites it is on the one that is lowest at a charge of 0, by 0.19 eV in PBEsol. Its other charges were started only there, and on another site its levels may differ.", "The defect is neutral at every Fermi level, with no level found in the gap. No positive state was found to be stable in the gap. No negative state was found to be stable in the gap.", "Counting from the valence-band top, the study from r²SCAN's energies, in the same gap, has no level in the gap.", "At a charge of 0, it has 3 Sc at 2.05 Å, where S had 4 Sc at 2.57 to 2.61 Å (of which 1 Sc is now 3.39 Å away), and lies 0.7 Å off the site."]}, "run_times": {"this_property": ["Our DFT code, r²SCAN single point (20 atoms, 24 k-points): 10 s on 4 vCPUs (AMD EPYC).", "Our DFT code, HSE06 single point (20 atoms, 48 k-points): 1.7 min on 32 vCPUs (AMD EPYC).", "Our DFT code, r²SCAN single point with band energies (20 atoms, 63 k-points, bands at 4 k-points): 13 s on 4 vCPUs (AMD EPYC).", "Our DFT code, r²SCAN DFPT Γ-point phonons, permittivity and Born charges with their ground state (20 atoms, 48 k-points, further k-points of its own for the field's response): 70 s on 16 vCPUs (AMD EPYC).", "pydefect, finite-size charge corrections, 17 runs: 2 to 4 s each on 4 vCPUs (AMD EPYC), summing to 41 s.", "Its runs, timed or not, include those on the perfect crystal, and the semilocal search for the defect's structures."]}}